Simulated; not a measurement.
{"formula": "CsAgUTe3", "space_group": "Cmcm", "property": "band gap", "method": {"name": "HSE06, without phonons or spin–orbit coupling", "program": "dft", "known_error": "We have no test on such magnets, and in our tests on four magnetic dioxides of actinides HSE06 missed the measured gap by 0.3 eV on average."}, "notes": ["Whether the gap is direct is judged in the zone of the magnetic cell, which is twice as large as the crystal's primitive cell and folds its bands.", "Spin–orbit coupling, which is left out, splits a partly filled f shell, and may change this gap markedly.", "The remaining notes are on the crystal's structure and ground state.", "A partly filled 5f shell has several states in r²SCAN, and a calculation can end in one that is up to 0.1 eV per atom above the lowest, with another gap and another ranking of the magnetic orders.", "The ground state's moments on uranium are the spins alone, without the orbital moments that spin–orbit coupling brings. The real moments on uranium, and their order, may be quite different, or they may vanish.", "r²SCAN+rVV10 can choose the wrong magnetic order, or give one to a crystal that really has none."], "caution": "The crystal's structure or ground state is in some doubt; see the notes after the results.", "values": {"band_gap_eV": 1.53, "gap_type": "indirect", "least_direct_gap_eV": 1.69, "band_gap_with_spin_orbit_eV": null}, "structure": {"cell": {"a": 4.455, "b": 16.588, "c": 11.584}, "sites": [["Cs", "4c", 0, 0.2522, 0.25], ["Ag", "4c", 0, 0.5405, 0.25], ["U", "4a", 0, 0, 0], ["Te", "4c", 0, 0.938, 0.25], ["Te", "8f", 0, 0.3738, 0.5452]], "relaxed_in": "r²SCAN+rVV10", "starting_structure": "a calculated one from the Open Quantum Materials Database"}, "ground_state": {"method": "r²SCAN+rVV10", "program": "dft", "energy_above_hull_meV_per_atom": 0, "band_gap_eV": 0.56, "band_gap_with_spin_orbit_eV": 0.45, "magnetic_order": "antiferromagnetic"}, "notes_on_the_results": {"notes": ["HSE06 with spin–orbit coupling isn't set up here for magnets. The change that the coupling makes in r²SCAN+rVV10 would leave a gap of 1.42 eV, but what it does to this partly filled shell there needn't hold in HSE06.", "The remaining notes are on the crystal's structure and ground state.", "The ground state's band edges weren't searched for again with spin–orbit coupling, so its gap with that may be too wide."]}, "run_times": {"this_property": ["HSE06 single point with band energies, 2 runs (24 atoms, 8 k-points, bands at 5 k-points, spin-polarised): 27 to 37 min each on 32 vCPUs (AMD EPYC).", "PBEsol+U single point, 2 runs (24 atoms, 4 k-points, spin-polarised): 45 s to 6.2 min each on 4 vCPUs (AMD EPYC).", "PBEsol+U search for the lowest filling of the orbitals (24 atoms, 4 k-points, spin-polarised, light settings): 9.8 min on 4 vCPUs (AMD EPYC).", "Together these used 35 vCPU-hours."]}}